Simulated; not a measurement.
{"material": "amorphous MgSiO₃ on monolayer WSe₂", "family": "amorphous insulators on monolayer channels", "design": {"channel": "WSe2", "host": "Mg", "guest": "Si", "share": 0.5, "nitrogen": 0}, "what": "one periodic stack of amorphous MgSiO₃ and monolayer WSe₂, with two interfaces", "formula": "Mg29W12H8O91Se24Si29", "method": "A stack is periodic, with one perfect trigonal prismatic sheet of 12 formula units between the two faces of a film of the insulator. The film was melted and quenched alone by the learned potential PET-MAD, with every mass set to 25 u, and four hydrogens on each face, which extra anions balance (two H₂O in an oxide). Restraints kept it within 21 Å, the anions apart, and each hydrogen on an anion near its face. That potential, with D3's dispersion, laid the sheet on the film and set the stack's height. Then r²SCAN+rVV10 relaxed its atoms for up to about eight steps at Γ, and r²SCAN at one other k-point lined up the sheet and the film's middle by the potentials at their atoms. The insulator's edges are medians over 6 cells of the glass alone, which PET-MAD quenched and r²SCAN relaxed. They are from PBE0 with 1/ε∞ of exact exchange, in one snapshot of PET-MAD's zero-point and 300 K vibrations. The sheet is cut from the 2H crystal, as r²SCAN+rVV10 relaxes that. Its edges are the free sheet's in HSE06, each moved as spin–orbit coupling moves r²SCAN's. The code is our DFT code, but for the crystal, the spin–orbit shifts and the glass's ε∞, which are VASP's.", "check_against_measurements": {"summary": "This method failed its check, against 20 barriers for holes by photoemission on MoS₂ and WS₂ of one or more layers. A change of insulator was 1.31 eV off (root mean square), where 0.5 was allowed and predicting no change gives 1.28. The values were 1.0 eV off, and the worst, one each of TiO₂ and ZnO, 2.5 eV. Three changes of channel on silica were 0.95 eV off, against 0.57. Six conduction edges by internal photoemission were from 0.4 eV too low to 1.4 eV too high. These figures are from before hydrogen was tethered to the anions in the melt. The channel's gap, which the barrier for electrons subtracts, is unchecked, as are the density, the permittivity and the bonds.", "properties": {}}, "caveats": ["The barriers rest on the dipoles of the film's faces, which the potential and the assumed amount of hydrogen set, and the standard errors leave that out. The potential feels no long-range field, and nothing keeps a film unpolarised. So a stack's barriers are for the film's middle, between faces whose own can differ by 2 eV. An insulator that is grown on a sheet may meet it quite differently, and its screening of the sheet's gap isn't included.", "A stack has a gap if r²SCAN gives it over 0.3 eV at its one k-point. The others are averaged in, and the mean is unsound if they are the majority.", "By our own rule, a cell is partly crystallised if its cations' strongest Bragg peak is over half a perfect crystal's. Glassy ones have 0.15 to 0.4 of it, and some lie between.", "The hybrid's gaps of these glasses can miss those of real films by about 2 eV either way. Silica's is 9.9 eV against a measured 8.9 (Afanas'ev and Stesmans, 2000).", "The quick quench leaves defects in some films, such as molecules of water, or silicon with under four anions."], "against_photoemission": "This very pair wasn't compared. In the check's SiO₂ on multilayer WSe₂, the insulator's conduction edge over the channel's valence edge is 0.41 eV below one group's measured value. This design may miss by another amount.", "this_stack": {"electron_barrier_ev": 3.019, "hole_barrier_ev": 3.079, "r2scan_gap_at_one_k_point_ev": 2.287}, "mean_of_all_stacks": {"electron_barrier_ev": 2.316, "hole_barrier_ev": 3.781, "percent_with_a_gap": 100.0}, "partly_crystallised": false, "strongest_bragg_peak_of_the_cations": 0.206, "closest_pair_across_without_hydrogen": {"atoms": "Se–O", "angstrom": 3.16}, "hydrogens_on_no_anion": 0, "oxygens_with_two_or_more_hydrogens": 0, "silicons_with_under_four_anions": 0, "quench_ps": 13.8, "structure_from_learned_potential": {"lattice_angstrom": [[11.424, 0.0, 0.0], [-5.712, 9.894, 0.0], [0.0, 0.0, 26.602]], "sites_fractional": [["W", 0.1926, 0.6525, 0.0648], ["Se", 0.8587, 0.3186, 0.0021], ["Se", 0.8609, 0.3195, 0.1245], ["W", 0.3597, 0.9858, 0.0656], ["Se", 0.0268, 0.653, 0.0017], ["Se", 0.0254, 0.6523, 0.1271], ["W", 0.193, 0.1526, 0.0651], ["Se", 0.8589, 0.8189, 0.0021], ["Se", 0.8599, 0.8186, 0.1257], ["W", 0.359, 0.4864, 0.065], ["Se", 0.0258, 0.1517, 0.0024], ["Se", 0.0256, 0.1526, 0.1269], ["W", 0.5256, 0.8188, 0.0653], ["Se", 0.194, 0.4871, 0.0017], ["Se", 0.192, 0.4858, 0.1274], ["W", 0.526, 0.3193, 0.0653], ["Se", 0.1945, 0.9866, 0.0026], ["Se", 0.192, 0.9857, 0.1275], ["W", 0.6913, 0.6516, 0.0646], ["Se", 0.3595, 0.3193, 0.0028], ["Se", 0.3589, 0.3193, 0.1276], ["W", 0.8583, 0.9856, 0.0646], ["Se", 0.5252, 0.6526, 0.0023], ["Se", 0.5259, 0.6523, 0.1276], ["W", 0.6915, 0.1507, 0.0648], ["Se", 0.3599, 0.8199, 0.0027], ["Se", 0.3585, 0.8186, 0.1279], ["W", 0.8595, 0.4875, 0.0641], ["Se", 0.5261, 0.1521, 0.0034], ["Se", 0.5265, 0.153, 0.1279], ["W", 0.027, 0.8191, 0.0644], ["Se", 0.6911, 0.4849, 0.002], ["Se", 0.6932, 0.4863, 0.1274], ["W", 0.0283, 0.3202, 0.064], ["Se", 0.6917, 0.9847, 0.0022], ["Se", 0.6925, 0.9856, 0.1278], ["O", 0.2969, 0.2458, 0.6558], ["Mg", 0.9024, 0.5243, 0.443], ["O", 0.7125, 0.2311, 0.7208], ["O", 0.7626, 0.4615, 0.4983], ["O", 0.6976, 0.4132, 0.7785], ["O", 0.2551, 0.6337, 0.7646], ["Mg", 0.5109, 0.5761, 0.5893], ["O", 0.0579, 0.2701, 0.2541], ["O", 0.2505, 0.0735, 0.3557], ["O", 0.0133, 0.2798, 0.7557], ["O", 0.4357, 0.1841, 0.9014], ["Si", 0.2031, 0.6705, 0.5405], ["O", 0.9302, 0.0704, 0.8494], ["O", 0.2434, 0.7731, 0.687], ["O", 0.1453, 0.5098, 0.5287], ["Mg", 0.8744, 0.15, 0.7995], ["O", 0.3671, 0.6287, 0.6703], ["Mg", 0.6062, 0.3902, 0.4351], ["O", 0.5056, 0.0591, 0.3491], ["O", 0.7957, 0.1094, 0.3103], ["O", 0.614, 0.6974, 0.8464], ["Mg", 0.6897, 0.9266, 0.2752], ["Mg", 0.1371, 0.6997, 0.3806], ["Si", 0.445, 0.1091, 0.6118], ["O", 0.0822, 0.8273, 0.3568], ["O", 0.1577, 0.1157, 0.45], ["O", 0.2526, 0.0434, 0.7363], ["O", 0.512, 0.2783, 0.6099], ["O", 0.0305, 0.2799, 0.5815], ["Si", 0.8486, 0.0365, 0.352], ["Mg", 0.4555, 0.6972, 0.3371], ["O", 0.9304, 0.4873, 0.7412], ["Si", 0.867, 0.1789, 0.5834], ["O", 0.4392, 0.3164, 0.3896], ["O", 0.0687, 0.9269, 0.5189], ["Mg", 0.2155, 0.215, 0.3847], ["O", 0.833, 0.8165, 0.6198], ["Si", 0.6591, 0.6656, 0.7922], ["O", 0.0096, 0.1043, 0.3537], ["O", 0.4484, 0.2642, 0.8075], ["Mg", 0.6907, 0.4126, 0.2669], ["O", 0.3206, 0.5975, 0.2837], ["O", 0.1953, 0.3011, 0.5122], ["O", 0.2576, 0.406, 0.7309], ["Mg", 0.8917, 0.3035, 0.2909], ["Mg", 0.2577, 0.068, 0.5105], ["O", 0.4066, 0.0618, 0.5537], ["O", 0.1576, 0.1077, 0.8943], ["Si", 0.4626, 0.3373, 0.6571], ["Si", 0.2087, 0.0837, 0.6816], ["Si", 0.7962, 0.3551, 0.7639], ["Si", 0.446, 0.4003, 0.3366], ["O", 0.7586, 0.0444, 0.4005], ["O", 0.5229, 0.3821, 0.2904], ["O", 0.3347, 0.7923, 0.368], ["O", 0.3218, 0.0491, 0.6492], ["O", 0.0383, 0.3769, 0.3421], ["Si", 0.0894, 0.2043, 0.4693], ["O", 0.7775, 0.8459, 0.2392], ["Mg", 0.4076, 0.6006, 0.7399], ["Si", 0.7091, 0.5684, 0.5135], ["Si", 0.4136, 0.9123, 0.3253], ["O", 0.5786, 0.1107, 0.6359], ["Mg", 0.1892, 0.4203, 0.2981], ["O", 0.0671, 0.9551, 0.8119], ["O", 0.3098, 0.0066, 0.83], ["O", 0.5713, 0.126, 0.8309], ["Si", 0.6636, 0.909, 0.4387], ["Si", 0.011, 0.7677, 0.5096], ["O", 0.6166, 0.7442, 0.7481], ["O", 0.6767, 0.8954, 0.6641], ["O", 0.736, 0.0074, 0.756], ["Mg", 0.1095, 0.1454, 0.2897], ["Mg", 0.1384, 0.9366, 0.4217], ["Mg", 0.6891, 0.1853, 0.3694], ["O", 0.9315, 0.7014, 0.6841], ["O", 0.6428, 0.517, 0.5673], ["O", 0.3027, 0.4607, 0.5862], ["O", 0.5002, 0.5571, 0.3549], ["O", 0.601, 0.5492, 0.4709], ["O", 0.6124, 0.9824, 0.4774], ["O", 0.6217, 0.2247, 0.4323], ["Mg", 0.9435, 0.6766, 0.7578], ["O", 0.8189, 0.6031, 0.298], ["O", 0.1045, 0.522, 0.6612], ["O", 0.0797, 0.9622, 0.2774], ["O", 0.1756, 0.5597, 0.4141], ["Mg", 0.4291, 0.1313, 0.3981], ["O", 0.8489, 0.7174, 0.5173], ["Si", 0.0739, 0.086, 0.8409], ["Si", 0.9301, 0.8382, 0.6679], ["O", 0.745, 0.5415, 0.3952], ["Si", 0.544, 0.3759, 0.7676], ["O", 0.2736, 0.7123, 0.5948], ["Mg", 0.59, 0.0487, 0.7628], ["O", 0.3215, 0.0077, 0.4532], ["O", 0.9195, 0.3547, 0.4352], ["O", 0.0351, 0.7346, 0.4522], ["Mg", 0.4385, 0.9665, 0.4969], ["Si", 0.1413, 0.256, 0.7503], ["O", 0.7779, 0.3812, 0.6381], ["Mg", 0.1018, 0.4691, 0.7358], ["O", 0.0788, 0.9566, 0.6534], ["Mg", 0.35, 0.708, 0.4346], ["O", 0.6093, 0.7656, 0.5741], ["O", 0.9371, 0.1199, 0.4872], ["O", 0.5067, 0.8643, 0.2951], ["O", 0.1737, 0.2174, 0.8058], ["Mg", 0.9403, 0.5396, 0.6648], ["O", 0.8043, 0.6869, 0.7904], ["O", 0.1103, 0.1392, 0.7107], ["Mg", 0.7653, 0.1943, 0.4743], ["O", 0.1228, 0.309, 0.4216], ["O", 0.3124, 0.7644, 0.4984], ["O", 0.7787, 0.8783, 0.3349], ["O", 0.5382, 0.7749, 0.4105], ["Si", 0.2518, 0.6602, 0.6525], ["O", 0.4932, 0.4878, 0.6539], ["Si", 0.725, 0.8694, 0.6094], ["Si", 0.2765, 0.7788, 0.7471], ["O", 0.821, 0.0142, 0.5766], ["Si", 0.8234, 0.521, 0.3474], ["Mg", 0.8792, 0.932, 0.5135], ["O", 0.2909, 0.913, 0.2924], ["O", 0.7578, 0.3592, 0.3301], ["Si", 0.1777, 0.9447, 0.3176], ["O", 0.8323, 0.1843, 0.6429], ["O", 0.7585, 0.8481, 0.4545], ["Mg", 0.2901, 0.4267, 0.6577], ["Mg", 0.8778, 0.8031, 0.2917], ["Si", 0.0576, 0.405, 0.4025], ["Mg", 0.6471, 0.6629, 0.4104], ["O", 0.8069, 0.3515, 0.2367], ["Si", 0.4424, 0.147, 0.8433], ["O", 0.808, 0.2754, 0.811], ["Mg", 0.7029, 0.3712, 0.5698], ["Si", 0.1965, 0.9576, 0.7866], ["O", 0.8663, 0.8837, 0.7143], ["O", 0.4198, 0.9007, 0.7593], ["Si", 0.7238, 0.2282, 0.6586], ["O", 0.2779, 0.3232, 0.3217], ["O", 0.5331, 0.5119, 0.7759], ["O", 0.0699, 0.6921, 0.5449], ["O", 0.1487, 0.7972, 0.7732], ["O", 0.7836, 0.2295, 0.5485], ["Si", 0.1686, 0.3911, 0.5533], ["O", 0.5122, 0.3139, 0.7114], ["Si", 0.7284, 0.89, 0.7208], ["O", 0.9646, 0.5552, 0.371], ["H", 0.7839, 0.8338, 0.2038], ["H", 0.8266, 0.3496, 0.2017], ["H", 0.0584, 0.2677, 0.2179], ["H", 0.3217, 0.6617, 0.2603], ["H", 0.3446, 0.1673, 0.9082], ["H", 0.1153, 0.1296, 0.9213], ["H", 0.6867, 0.7742, 0.863], ["H", 0.6713, 0.2022, 0.8325]]}, "structure_after_r2scan": {"lattice_angstrom": [[11.424, 0.0, 0.0], [-5.712, 9.894, 0.0], [0.0, 0.0, 26.602]], "sites_fractional": [["W", 0.2263, 0.636, 0.066], ["Se", 0.8936, 0.3027, 0.0031], ["Se", 0.8946, 0.3032, 0.1272], ["W", 0.3935, 0.9702, 0.066], ["Se", 0.0603, 0.6367, 0.0029], ["Se", 0.0596, 0.6362, 0.1287], ["W", 0.2271, 0.1355, 0.0665], ["Se", 0.8933, 0.8032, 0.0032], ["Se", 0.8939, 0.8019, 0.1281], ["W", 0.3934, 0.47, 0.0664], ["Se", 0.0591, 0.1359, 0.0048], ["Se", 0.0599, 0.1358, 0.129], ["W", 0.5598, 0.8027, 0.0662], ["Se", 0.2274, 0.4699, 0.0031], ["Se", 0.2273, 0.4704, 0.1292], ["W", 0.5601, 0.3023, 0.066], ["Se", 0.2274, 0.9703, 0.0029], ["Se", 0.2271, 0.969, 0.1292], ["W", 0.726, 0.6356, 0.0658], ["Se", 0.3928, 0.3032, 0.0039], ["Se", 0.3937, 0.3029, 0.1291], ["W", 0.8918, 0.9688, 0.0665], ["Se", 0.5595, 0.6362, 0.0031], ["Se", 0.5603, 0.6363, 0.129], ["W", 0.7259, 0.1352, 0.0659], ["Se", 0.3934, 0.8033, 0.0033], ["Se", 0.3928, 0.8031, 0.1288], ["W", 0.8933, 0.4705, 0.0655], ["Se", 0.5605, 0.136, 0.003], ["Se", 0.5599, 0.136, 0.1291], ["W", 0.0614, 0.8035, 0.0658], ["Se", 0.7257, 0.4689, 0.0028], ["Se", 0.7264, 0.4697, 0.1286], ["W", 0.0617, 0.3042, 0.066], ["Se", 0.7261, 0.9689, 0.0032], ["Se", 0.7255, 0.9694, 0.1293], ["O", 0.2849, 0.2521, 0.6556], ["Mg", 0.9081, 0.5422, 0.4437], ["O", 0.7008, 0.2386, 0.7214], ["O", 0.7618, 0.475, 0.4977], ["O", 0.685, 0.4201, 0.779], ["O", 0.2366, 0.6363, 0.7656], ["Mg", 0.5004, 0.5828, 0.5884], ["O", 0.0579, 0.2773, 0.2525], ["O", 0.248, 0.0615, 0.3574], ["O", 0.9998, 0.2837, 0.7552], ["O", 0.4291, 0.1815, 0.9022], ["Si", 0.1906, 0.6799, 0.542], ["O", 0.9221, 0.0813, 0.8501], ["O", 0.2265, 0.7773, 0.688], ["O", 0.1305, 0.5192, 0.5298], ["Mg", 0.8615, 0.1565, 0.7997], ["O", 0.3536, 0.6359, 0.6716], ["Mg", 0.6062, 0.3986, 0.4333], ["O", 0.516, 0.0698, 0.3469], ["O", 0.8024, 0.0883, 0.3038], ["O", 0.5914, 0.7024, 0.8452], ["Mg", 0.6873, 0.9022, 0.2769], ["Mg", 0.1489, 0.6724, 0.3508], ["Si", 0.4346, 0.1161, 0.612], ["O", 0.0857, 0.8126, 0.345], ["O", 0.157, 0.1242, 0.4525], ["O", 0.2431, 0.0504, 0.736], ["O", 0.5014, 0.2849, 0.6106], ["O", 0.0208, 0.2869, 0.5817], ["Si", 0.8482, 0.025, 0.3512], ["Mg", 0.4378, 0.6957, 0.3431], ["O", 0.9173, 0.4943, 0.7413], ["Si", 0.8575, 0.1873, 0.585], ["O", 0.4365, 0.3172, 0.388], ["O", 0.0599, 0.9376, 0.5248], ["Mg", 0.207, 0.2046, 0.3843], ["O", 0.8185, 0.8229, 0.6206], ["Si", 0.6433, 0.6711, 0.7924], ["O", 0.0097, 0.0944, 0.3525], ["O", 0.4377, 0.2711, 0.8093], ["Mg", 0.6869, 0.4044, 0.2679], ["O", 0.2621, 0.6104, 0.2975], ["O", 0.1866, 0.319, 0.5101], ["O", 0.2445, 0.4124, 0.7305], ["Mg", 0.8825, 0.2839, 0.2871], ["Mg", 0.2476, 0.0683, 0.5076], ["O", 0.401, 0.0698, 0.5537], ["O", 0.1506, 0.1135, 0.8932], ["Si", 0.4505, 0.3437, 0.6573], ["Si", 0.1973, 0.0895, 0.6813], ["Si", 0.7842, 0.3624, 0.7645], ["Si", 0.4412, 0.4001, 0.3354], ["O", 0.7552, 0.0445, 0.3962], ["O", 0.5203, 0.3828, 0.2896], ["O", 0.3375, 0.8123, 0.3692], ["O", 0.3098, 0.0549, 0.6487], ["O", 0.02, 0.3654, 0.3415], ["Si", 0.0843, 0.2104, 0.4692], ["O", 0.7854, 0.8311, 0.2424], ["Mg", 0.3918, 0.6073, 0.7412], ["Si", 0.7021, 0.5778, 0.5115], ["Si", 0.4237, 0.9223, 0.3244], ["O", 0.5677, 0.1176, 0.6373], ["Mg", 0.1804, 0.4176, 0.3018], ["O", 0.0551, 0.9637, 0.8111], ["O", 0.2973, 0.0119, 0.8295], ["O", 0.5597, 0.1295, 0.8283], ["Si", 0.6585, 0.915, 0.4372], ["Si", 0.0001, 0.7804, 0.5123], ["O", 0.6034, 0.7489, 0.7473], ["O", 0.664, 0.9043, 0.6645], ["O", 0.7214, 0.0119, 0.7569], ["Mg", 0.104, 0.1452, 0.2866], ["Mg", 0.1479, 0.9109, 0.4149], ["Mg", 0.6931, 0.1921, 0.3727], ["O", 0.9152, 0.7072, 0.6851], ["O", 0.6263, 0.5192, 0.5637], ["O", 0.291, 0.4705, 0.5862], ["O", 0.4907, 0.5581, 0.3509], ["O", 0.602, 0.5606, 0.466], ["O", 0.6105, 0.9926, 0.4752], ["O", 0.6219, 0.2328, 0.4332], ["Mg", 0.9273, 0.6825, 0.7586], ["O", 0.8278, 0.5955, 0.2951], ["O", 0.0911, 0.5283, 0.6607], ["O", 0.0914, 0.9708, 0.2738], ["O", 0.1857, 0.5579, 0.4044], ["Mg", 0.4315, 0.1333, 0.3984], ["O", 0.8376, 0.7281, 0.5198], ["Si", 0.0648, 0.0951, 0.8405], ["Si", 0.9163, 0.845, 0.6683], ["O", 0.7461, 0.5448, 0.3913], ["Si", 0.5308, 0.3813, 0.7684], ["O", 0.2636, 0.7223, 0.5959], ["Mg", 0.5739, 0.0512, 0.76], ["O", 0.3211, 0.009, 0.4528], ["O", 0.9226, 0.3671, 0.4373], ["O", 0.0219, 0.7482, 0.4546], ["Mg", 0.4367, 0.9734, 0.499], ["Si", 0.1292, 0.2622, 0.75], ["O", 0.7658, 0.3895, 0.6385], ["Mg", 0.0865, 0.4728, 0.7351], ["O", 0.0659, 0.9617, 0.654], ["Mg", 0.3365, 0.7195, 0.4352], ["O", 0.5962, 0.7738, 0.5742], ["O", 0.931, 0.1283, 0.4873], ["O", 0.5059, 0.8567, 0.2967], ["O", 0.1638, 0.2267, 0.8057], ["Mg", 0.9285, 0.5488, 0.6646], ["O", 0.7891, 0.6934, 0.7928], ["O", 0.0993, 0.1448, 0.711], ["Mg", 0.7663, 0.206, 0.4764], ["O", 0.1116, 0.3039, 0.4184], ["O", 0.3, 0.7714, 0.4996], ["O", 0.7785, 0.8614, 0.3398], ["O", 0.5298, 0.7796, 0.4109], ["Si", 0.2385, 0.667, 0.6531], ["O", 0.4824, 0.4947, 0.6533], ["Si", 0.712, 0.8773, 0.6097], ["Si", 0.2595, 0.7817, 0.748], ["O", 0.8092, 0.0229, 0.5777], ["Si", 0.8281, 0.5182, 0.3465], ["Mg", 0.8724, 0.941, 0.5136], ["O", 0.306, 0.9239, 0.288], ["O", 0.7617, 0.3566, 0.3299], ["Si", 0.1863, 0.947, 0.313], ["O", 0.8232, 0.1945, 0.6444], ["O", 0.7547, 0.8564, 0.4536], ["Mg", 0.2803, 0.4353, 0.6575], ["Mg", 0.8906, 0.7952, 0.2953], ["Si", 0.0521, 0.4049, 0.4012], ["Mg", 0.6544, 0.6772, 0.4056], ["O", 0.7872, 0.3277, 0.2351], ["Si", 0.4317, 0.1502, 0.8428], ["O", 0.7999, 0.2862, 0.8119], ["Mg", 0.6938, 0.3799, 0.5691], ["Si", 0.1838, 0.9642, 0.7861], ["O", 0.8538, 0.8913, 0.7151], ["O", 0.4045, 0.9009, 0.7603], ["Si", 0.7128, 0.237, 0.6591], ["O", 0.2726, 0.3202, 0.3206], ["O", 0.5189, 0.5167, 0.7766], ["O", 0.0575, 0.7007, 0.5467], ["O", 0.1333, 0.8028, 0.7737], ["O", 0.7745, 0.2385, 0.55], ["Si", 0.1568, 0.4012, 0.5532], ["O", 0.4976, 0.3193, 0.7122], ["Si", 0.7152, 0.8961, 0.7209], ["O", 0.9695, 0.5602, 0.3726], ["H", 0.8018, 0.8243, 0.2075], ["H", 0.7976, 0.3166, 0.2], ["H", 0.0655, 0.2833, 0.2165], ["H", 0.2891, 0.6621, 0.2668], ["H", 0.3401, 0.1707, 0.9089], ["H", 0.1136, 0.1414, 0.9203], ["H", 0.6569, 0.7851, 0.8612], ["H", 0.6585, 0.2059, 0.8313]]}, "definitions": "The barrier for holes is the channel's valence edge less the insulator's, and that for electrons is the insulator's conduction edge less the channel's. By our own rule, the glass's valence edge passes over one filled level for every 20 anions, which in oxides usually puts it 0.2 to 0.7 eV under the highest, and with nitrogen can put it further. Its conduction edge passes over up to as many empty levels that are spread over fewer than ten atoms.", "run_times": ["r²SCAN and HSE06 on the channel in our DFT code, 2 runs (3 to 12 atoms): 24 to 45 s each on 16 vCPUs (AMD EPYC, Intel Xeon).", "melt, quench and vibrations of the glass with PET-MAD, 6 runs (120 atoms): 3,242 to 4,259 s each on 4 vCPUs (AMD EPYC).", "r²SCAN relaxation of the glass in our DFT code, 6 runs (120 atoms): 161 to 710 s each on 16 vCPUs (Intel Xeon).", "levels of the glass in our DFT code, once with HSE06 and twice with dielectric-dependent PBE0, 6 runs (120 atoms): 285 to 844 s each on 16 vCPUs (AMD EPYC, Intel Xeon).", "melt and quench of the film with PET-MAD, 16 runs (157 atoms): 1,236 to 3,500 s each on 4 vCPUs (AMD EPYC, Intel Xeon).", "relaxation of the sheet on the film with PET-MAD and D3, 16 runs (193 atoms): 312 to 792 s each on 4 vCPUs (AMD EPYC, Intel Xeon).", "r²SCAN+rVV10 relaxation of the stack in our DFT code, 16 runs (193 atoms): 72 to 167 s each on 16 vCPUs (AMD EPYC, Intel Xeon)."]}